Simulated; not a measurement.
{"formula": "C4H12N2O13Si6", "space_group": "C2/c", "property": "spin–orbit splittings at the band edges", "method": {"name": "r²SCAN with spin–orbit coupling", "program": "dft", "known_error": "In our tests on 11 semiconductors with no atom heavier than tellurium, r²SCAN's split-off energies were typically 5% under the measured ones (in Carrier and Wei, arXiv:cond-mat/0403409), while its gaps are usually too narrow, and its spin splittings have had only one test against measurement (Sakano et al., arXiv:1205.3005)."}, "notes": ["The bands, and so the gap, were made self-consistent with spin–orbit coupling, with no atom moved.", "The crystal has an inversion, which with time reversal keeps every level twofold, so no band's spins are split.", "Coordinates of k are in the reciprocal axes of the conventional cell.", "The remaining notes are on the crystal's structure and ground state.", "The gap in r²SCAN+rVV10 is typically 20 to 30% too narrow, by our tests."], "caution": "The crystal's structure or ground state is in some doubt; see the notes after the results.", "values": {"r²SCAN_gap_without_the_coupling_eV": 5.69, "r²SCAN_gap_with_the_coupling_eV": 5.69, "valence_top_at": "near k = (0.04, 0.21, 0)", "conduction_bottom_at": "Γ", "valence_spin_splitting_meV": 0, "valence_spin_splitting_coefficient_α_eV_Å": 0, "conduction_spin_splitting_meV": 0, "conduction_spin_splitting_coefficient_α_eV_Å": 0}, "structure": {"cell": {"a": 13.522, "b": 4.86, "c": 22.15, "beta": 90.47}, "sites": [["N", "8f", 0.1574, 0.1639, 0.0264], ["H", "8f", 0.116, -0.0167, 0.0425], ["H", "8f", 0.1111, 0.104, 0.9371], ["H", "8f", 0.1171, 0.3459, 0.0308], ["H", "8f", 0.2172, 0.4825, 0.4341], ["H", "8f", 0.2135, 0.0988, 0.4609], ["H", "8f", 0.2285, 0.2454, 0.1094], ["Si", "8f", 0.0331, 0.1304, 0.3196], ["Si", "8f", 0.0638, 0.3616, 0.6269], ["Si", "8f", 0.2467, 0.2799, 0.2901], ["C", "8f", 0.1804, 0.1057, 0.9624], ["C", "8f", 0.251, 0.314, 0.9363], ["O", "4e", 0, 0.1634, 0.25], ["O", "8f", 0.0255, 0.1855, 0.8416], ["O", "8f", 0.0363, 0.314, 0.1374], ["O", "8f", 0.0816, 0.3018, 0.5579], ["O", "8f", 0.1469, 0.2268, 0.3278], ["O", "8f", 0.1621, 0.301, 0.6678], ["O", "8f", 0.246, 0.1019, 0.2282]], "relaxed_in": "r²SCAN+rVV10", "starting_structure": "a measured one from the Crystallography Open Database"}, "ground_state": {"method": "r²SCAN+rVV10", "program": "dft", "energy_above_hull_meV_per_atom": 57, "magnetic_order": "none"}, "notes_on_the_results": {"notes": ["Without the coupling, neither edge is a threefold level that lies clear of the other bands, so no split-off energy is given.", "The remaining notes are on the crystal's structure and ground state.", "The crystal's relaxation moved far from the starting structure."]}, "run_times": {"this_property": ["r²SCAN single point, 2 runs (74 atoms): 13 s (15 k-points) and 15 s (54 k-points) on 16 vCPUs (AMD EPYC).", "r²SCAN single point with band energies, 3 runs (74 atoms, 15 k-points): from 12 s (bands at 15 k-points) to 25 s (bands at 44 k-points) on 16 vCPUs (AMD EPYC), summing to 50 s.", "r²SCAN+SOC single point with band energies (74 atoms, 15 k-points, with a search for the band edges over many further k-points): 40 s on 16 vCPUs (AMD EPYC).", "Together these used 31 vCPU-minutes."]}}